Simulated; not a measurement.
{"material": "amorphous SiO₂/largely crystalline HfO₂ with an oxide layer of 50% Ga and 50% Yb", "family": "dipole layers between amorphous silica and largely crystalline hafnia", "design": {"dopant": "Ga", "codopant": "Yb", "share": 50}, "added_cations_1e14_per_cm2": {"Ga": 3.63, "Yb": 3.63}, "method": "Learned potentials made this structure. NEP89 quenched the two films, and PET-MAD relaxed them, and then, with every mass set to 25 u, melted the middle of the stack at 5000 K, held it at 3200 K for 4.5 ps, cooled it to 1400 K in 9 ps and then to 100 K, and relaxed it. r²SCAN in VASP at 420 eV (PAW, Γ point, dipole correction) then relaxed it for up to 12 steps, towards 0.12 eV/Å. Atoms tagged 0 stayed where the potentials put them, and those tagged 2 moved as one body. A threshold shift is the vacuum step of a blank, which is the same stack with a layer of HfO₂, less this stack's. The learned potential is poor for open 4f shells, so it melted Lu in place of Yb, and only the DFT relaxation tells the two apart. There Yb is trivalent, with its 4f electrons held in the core, so their levels are left out of the gap. Our DFT code has no PAW file of Eu, Gd or Yb with 4f in the core, so VASP calculated these cells. The undoped ones are our DFT code's.", "check_against_measurements": "This method missed its check: for six elements, differences between mean shifts were 0.32 V off, where 0.25 was allowed and predicting no change gives 0.44. That supports a large change's direction, and not its size. The other quantities are unchecked. No measured shift was compared for Ga. No measured shift was compared for Yb.", "limits": "There is no silicon channel, gate metal or fixed charge, and the layer was put at the interface by hand. The potentials have no explicit long-range electrostatics. PET-MAD's energies favour large dipoles more than r²SCAN's do, so it probably exaggerates differences between layers. The slab's free faces can set its gap. The melt's height is fixed by an assumed volume for each oxide, which the added thickness mostly repeats.", "note": "This is one small glass. Its step scatters from glass to glass by 0.6 to 1.2 V, depending on the layer, so only the mean of many is a prediction. A state's shares are of its weight inside VASP's PAW spheres, and another division would give other shares.", "zero_of_the_shifts": "The blank only adds HfO₂ to HfO₂, which should shift nothing, yet its vacuum step lies 0.26 ± 0.05 V from that of the stack with no layer, for an unknown cause. So the zero of these shifts is unsure by about that much, and those from the blank were mostly more negative than the measured ones.", "threshold_shift_of_all_cells_V": {"mean": 0.029, "standard_error": 0.077, "cells": 128, "mean_from_the_stack_with_no_layer": 0.294}, "r2SCAN": {"vacuum_step_hafnia_less_silica_eV": -2.482, "slab_gap_eV": 3.708, "highest_filled_state_shares": {"O": 0.9, "Si": 0.0, "Hf": 0.0, "Ga": 0.04, "Yb": 0.06}, "lowest_empty_state_shares": {"O": 0.36, "Si": 0.02, "Hf": 0.18, "Ga": 0.38, "Yb": 0.05}, "threshold_shift_V": 1.735, "largest_force_left_eV_per_angstrom": 0.208, "dopants": {"Ga": {"effective_coordination_number": 3.75, "oxygen_bond_angstrom": 1.855, "share_of_its_oxygens_on_Si": 0.62, "share_of_its_oxygens_on_Hf": 0.38}, "Yb": {"effective_coordination_number": 4.58, "oxygen_bond_angstrom": 2.154, "share_of_its_oxygens_on_Si": 0.21, "share_of_its_oxygens_on_Hf": 0.68}}, "Si_O_Si_bridges": 41, "oxygens_on_one_Si": 14, "O_O_bonds": 0}, "structure_from_the_learned_potentials": {"cell_angstrom": [10.5, 10.5, 29.0], "elements": "O Si Si O Si Si O O O O O O O O Si Si O Si O O Si O Si O O O O O O O O O Si Si Si Si O Si O O O O O O O O O Si Si Si O O Si O Si Si Si O O Si O Si O O O O O O O O Si O O O O Hf O Hf Hf O O Hf O O Hf O O O O O O O O O Hf O O O O Hf Hf O Hf Hf Hf O O Hf O Hf O O Hf Hf Hf O Hf O Hf Hf O Hf O O O O O O O O O O O O Hf O O Hf O O Hf Hf O O Ga O O O O O O O O Ga O Yb Ga Yb O Ga O Yb O Yb", "tags": "00111101010010011110101010000111100000111001111110000100010111100000100121211221211121122222111212121221122221222221121211111112212111122221121211111111111111111111", "positions_angstrom": [[3.792, 8.636, 7.761], [7.759, 6.128, 6.028], [9.665, 1.222, 9.559], [3.512, 7.731, 12.19], [10.444, 8.841, 9.041], [1.532, 0.033, 10.899], [2.529, 9.743, 5.832], [4.055, 5.078, 9.94], [0.84, 8.974, 7.635], [9.718, 7.373, 9.122], [9.82, 1.981, 8.164], [0.315, 0.647, 6.144], [1.015, 9.088, 10.278], [5.934, 2.507, 5.738], [5.158, 8.145, 8.502], [4.271, 2.906, 13.026], [5.135, 1.451, 13.056], [3.121, 1.455, 9.078], [3.094, 2.674, 14.098], [5.305, 6.587, 8.12], [7.948, 10.488, 14.555], [7.894, 6.068, 7.639], [7.83, 5.495, 15.435], [7.062, 10.428, 5.692], [6.489, 3.155, 9.676], [6.581, 5.103, 5.58], [7.075, 1.338, 7.89], [5.059, 8.904, 5.454], [7.426, 7.683, 5.619], [5.019, 8.459, 10.047], [2.181, 6.287, 14.594], [6.222, 0.77, 10.591], [7.863, 3.599, 10.465], [0.003, 4.905, 6.167], [1.467, 10.311, 6.917], [2.9, 5.617, 5.961], [6.392, 8.9, 7.76], [5.436, 4.038, 6.045], [1.804, 4.838, 11.255], [2.633, 2.556, 18.659], [8.693, 2.171, 10.452], [0.161, 3.307, 6.014], [8.515, 2.015, 5.841], [0.258, 7.735, 12.961], [1.485, 0.062, 12.504], [0.538, 1.201, 10.392], [2.624, 2.982, 9.305], [6.109, 0.424, 12.191], [6.094, 1.647, 9.178], [7.073, 1.446, 6.271], [10.377, 5.223, 7.766], [4.625, 1.343, 8.469], [3.629, 8.592, 6.125], [8.694, 4.82, 9.747], [6.535, 8.962, 6.121], [9.963, 1.967, 6.544], [4.356, 5.309, 8.385], [9.724, 1.09, 17.367], [9.2, 5.596, 5.446], [2.947, 4.004, 10.539], [3.005, 0.464, 10.375], [4.978, 8.066, 11.627], [9.384, 10.112, 9.217], [1.372, 5.433, 5.493], [4.016, 4.548, 5.374], [2.956, 5.472, 7.586], [5.168, 4.098, 7.66], [2.117, 0.875, 7.99], [7.554, 0.391, 13.018], [3.246, 7.139, 5.553], [9.157, 5.873, 8.619], [5.485, 9.44, 12.39], [4.322, 7.397, 23.626], [1.532, 1.246, 16.43], [0.825, 10.211, 23.581], [6.242, 4.932, 19.514], [0.638, 1.142, 19.468], [0.824, 3.592, 22.091], [4.325, 8.843, 22.104], [7.874, 6.312, 19.567], [6.076, 5.006, 21.61], [6.203, 10.241, 19.511], [7.536, 4.004, 15.915], [9.669, 10.145, 14.687], [4.324, 3.591, 22.093], [6.758, 6.123, 14.318], [2.789, 6.684, 18.417], [6.076, 10.256, 21.62], [0.824, 4.957, 23.566], [7.822, 10.211, 23.581], [7.826, 4.958, 23.566], [2.574, 5.005, 21.61], [7.921, 3.856, 20.048], [2.44, 9.306, 17.946], [0.972, 7.747, 18.57], [7.822, 2.153, 23.622], [6.248, 8.972, 17.934], [7.822, 7.398, 23.625], [4.418, 7.969, 15.939], [6.073, 6.253, 23.196], [7.993, 7.714, 18.206], [4.322, 2.151, 23.624], [0.824, 8.845, 22.106], [4.322, 8.007, 18.127], [0.713, 2.533, 17.939], [2.575, 2.476, 21.809], [9.574, 7.73, 21.815], [7.824, 8.844, 22.105], [9.573, 10.257, 21.625], [7.926, 2.445, 17.133], [6.073, 7.73, 21.813], [2.573, 10.258, 21.622], [9.573, 6.252, 23.196], [9.572, 1.01, 23.205], [2.574, 6.253, 23.196], [4.39, 9.035, 19.9], [9.575, 5.043, 19.459], [0.824, 2.153, 23.621], [9.486, 0.04, 19.403], [6.073, 1.006, 23.203], [9.67, 9.11, 17.903], [0.396, 10.084, 16.382], [0.712, 9.117, 20.004], [7.67, 1.022, 18.917], [0.691, 3.718, 19.924], [7.178, 9.145, 14.986], [5.475, 6.482, 18.545], [9.573, 2.478, 21.811], [4.328, 10.209, 23.578], [7.36, 6.742, 16.519], [4.325, 4.957, 23.567], [4.701, 1.088, 19.484], [4.55, 1.324, 16.592], [1.93, 9.589, 14.88], [2.341, 4.857, 19.362], [9.575, 5.005, 21.609], [6.072, 2.478, 21.81], [7.823, 3.592, 22.092], [2.574, 7.731, 21.814], [6.283, 3.424, 18.078], [4.528, 2.458, 18.122], [2.574, 1.008, 23.204], [7.929, 9.072, 19.946], [0.824, 7.397, 23.625], [0.52, 9.381, 13.432], [4.318, 4.144, 19.799], [7.692, 1.185, 15.606], [9.343, 5.628, 14.994], [5.042, 4.252, 13.379], [7.516, 4.127, 11.935], [6.021, 6.865, 11.83], [9.446, 3.628, 17.869], [1.458, 4.477, 17.479], [2.612, 7.887, 15.325], [3.739, 2.982, 11.512], [2.59, 0.231, 19.548], [6.192, 7.685, 15.254], [0.59, 5.792, 15.983], [0.815, 6.206, 19.87], [6.302, 5.286, 12.625], [9.779, 6.534, 17.912], [3.229, 0.931, 15.06], [0.99, 7.88, 16.44], [1.866, 6.538, 12.46]]}, "structure_after_r2SCAN": {"cell_angstrom": [10.5, 10.5, 29.0], "elements": "O Si Si O Si Si O O O O O O O O Si Si O Si O O Si O Si O O O O O O O O O Si Si Si Si O Si O O O O O O O O O Si Si Si O O Si O Si Si Si O O Si O Si O O O O O O O O Si O O O O Hf O Hf Hf O O Hf O O Hf O O O O O O O O O Hf O O O O Hf Hf O Hf Hf Hf O O Hf O Hf O O Hf Hf Hf O Hf O Hf Hf O Hf O O O O O O O O O O O O Hf O O Hf O O Hf Hf O O Ga O O O O O O O O Ga O Yb Ga Yb O Ga O Yb O Yb", "tags": "00111101010010011110101010000111100000111001111110000100010111100000100121211221211121122222111212121221122221222221121211111112212111122221121211111111111111111111", "positions_angstrom": [[3.792, 8.636, 7.761], [7.759, 6.128, 6.028], [9.691, 1.204, 9.554], [3.449, 7.701, 12.18], [10.447, 8.828, 9.031], [1.57, -0.0, 10.88], [2.529, 9.743, 5.832], [4.032, 5.087, 9.946], [0.84, 8.974, 7.635], [9.712, 7.369, 9.126], [9.82, 1.981, 8.164], [0.315, 0.647, 6.144], [1.026, 9.068, 10.269], [5.934, 2.507, 5.738], [5.158, 8.145, 8.502], [4.33, 2.834, 12.941], [5.3, 1.452, 12.986], [3.135, 1.433, 9.055], [3.11, 2.415, 13.9], [5.305, 6.587, 8.12], [8.167, 10.1, 14.392], [7.894, 6.068, 7.639], [8.324, 5.012, 15.232], [7.062, 10.428, 5.692], [6.491, 3.119, 9.662], [6.581, 5.103, 5.58], [7.075, 1.338, 7.89], [5.059, 8.904, 5.454], [7.426, 7.683, 5.619], [5.066, 8.339, 10.084], [2.457, 5.872, 14.369], [6.282, 0.688, 10.543], [7.88, 3.555, 10.419], [0.003, 4.905, 6.167], [1.467, 10.311, 6.917], [2.9, 5.617, 5.961], [6.392, 8.9, 7.76], [5.436, 4.038, 6.045], [1.792, 4.555, 11.24], [3.145, 1.787, 18.428], [8.71, 2.141, 10.437], [0.161, 3.307, 6.014], [8.515, 2.015, 5.841], [0.266, 7.425, 12.731], [1.624, -0.077, 12.499], [0.543, 1.161, 10.44], [2.645, 2.958, 9.232], [6.194, 0.354, 12.142], [6.099, 1.613, 9.168], [7.073, 1.446, 6.271], [10.377, 5.223, 7.766], [4.625, 1.343, 8.469], [3.629, 8.592, 6.125], [8.686, 4.809, 9.737], [6.535, 8.962, 6.121], [9.963, 1.967, 6.544], [4.356, 5.309, 8.385], [10.134, 0.537, 17.176], [9.2, 5.596, 5.446], [3.012, 3.9, 10.49], [3.03, 0.447, 10.357], [4.939, 8.046, 11.684], [9.4, 10.102, 9.212], [1.372, 5.433, 5.493], [4.016, 4.548, 5.374], [2.956, 5.472, 7.586], [5.168, 4.098, 7.66], [2.117, 0.875, 7.99], [7.644, 0.153, 12.929], [3.246, 7.139, 5.553], [9.157, 5.873, 8.619], [5.349, 9.481, 12.398], [4.854, 6.73, 23.371], [1.879, 0.648, 16.139], [1.357, 9.544, 23.326], [6.73, 4.235, 19.256], [1.147, 0.473, 19.191], [1.356, 2.924, 21.836], [4.857, 8.176, 21.849], [8.373, 5.616, 19.298], [6.609, 4.339, 21.354], [6.725, 9.585, 19.273], [8.067, 3.55, 15.827], [9.887, 9.744, 14.499], [4.856, 2.924, 21.838], [7.18, 5.641, 14.201], [3.319, 6.025, 18.233], [6.608, 9.589, 21.364], [1.356, 4.29, 23.311], [8.354, 9.544, 23.325], [8.358, 4.291, 23.311], [3.107, 4.338, 21.355], [8.451, 3.177, 19.773], [3.076, 8.584, 17.807], [1.55, 7.131, 18.365], [8.354, 1.486, 23.367], [6.774, 8.291, 17.727], [8.354, 6.731, 23.369], [4.825, 7.394, 15.767], [6.605, 5.586, 22.941], [8.555, 7.091, 18.024], [4.854, 1.484, 23.369], [1.356, 8.178, 21.851], [4.848, 7.343, 17.928], [1.237, 1.891, 17.703], [3.107, 1.809, 21.554], [10.106, 7.063, 21.559], [8.356, 8.177, 21.85], [10.105, 9.59, 21.369], [8.431, 1.957, 16.999], [6.605, 7.063, 21.558], [3.106, 9.59, 21.366], [10.105, 5.585, 22.941], [10.104, 0.342, 22.95], [3.106, 5.586, 22.941], [4.97, 8.351, 19.714], [10.105, 4.422, 19.232], [1.356, 1.486, 23.365], [9.981, -0.578, 19.209], [6.606, 0.339, 22.948], [10.137, 8.539, 17.685], [0.658, 9.547, 16.108], [1.234, 8.475, 19.777], [8.198, 0.387, 18.81], [1.23, 3.07, 19.688], [7.434, 8.728, 14.737], [5.954, 5.75, 18.281], [10.105, 1.811, 21.555], [4.86, 9.542, 23.323], [7.919, 6.291, 16.297], [4.857, 4.29, 23.311], [5.234, 0.309, 18.843], [4.773, 0.906, 15.998], [2.165, 9.059, 14.625], [2.874, 4.22, 19.137], [10.107, 4.338, 21.353], [6.604, 1.81, 21.554], [8.355, 2.925, 21.836], [3.107, 7.064, 21.559], [6.716, 2.716, 17.845], [4.94, 1.802, 17.639], [3.106, 0.341, 22.948], [8.459, 8.404, 19.725], [1.356, 6.73, 23.37], [0.729, 9.022, 13.202], [4.816, 3.45, 19.581], [7.984, 0.715, 15.542], [9.837, 5.152, 14.77], [4.968, 4.239, 13.345], [7.519, 4.028, 11.898], [5.979, 6.909, 12.162], [10.043, 3.092, 17.612], [2.079, 3.807, 17.259], [3.014, 7.43, 15.134], [3.926, 2.904, 11.379], [3.132, -0.402, 19.29], [6.606, 7.204, 15.099], [1.056, 5.172, 15.846], [1.346, 5.558, 19.638], [6.324, 5.175, 12.588], [10.325, 5.932, 17.717], [3.399, 0.495, 14.492], [1.448, 7.337, 16.287], [1.927, 6.275, 12.344]]}, "run_times": ["melt and quench of 2 cells with the learned potential PET-MAD, 64 runs (164 atoms): 2,583 to 5,877 s each on 4 vCPUs (AMD EPYC, Intel Xeon).", "r²SCAN relaxation in VASP, 128 runs (164 atoms): 961 to 6,635 s each on 16 vCPUs (AMD EPYC, Intel Xeon).", "HSE06 single point in VASP, 4 runs (164 atoms): 1,147 to 1,885 s each on 16 vCPUs (AMD EPYC, Intel Xeon)."]}